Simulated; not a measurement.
{"formula": "ZnGeO3", "space_group": "R-3", "property": "point defect", "of": {"defect": "interstitial O"}, "method": {"name": "r²SCAN supercell at one k-point, searched from several starting structures in PBEsol, corrected for its size, and set against HSE06's band edges", "program": "VASP 6.6.1, with our DFT code for the band edges and the permittivity, and pydefect 0.10.1 for the correction", "known_error": "This sort of defect wasn't checked systematically, but donors' levels deeper than 0.1 eV were 0.4 eV from measured ones on average, and anion vacancies' 0.6 eV; formation energies were 0.5 eV off for Schottky and Frenkel pairs, nearly all in halides, and a like calculation of neutral oxygen vacancies was 0.8 eV off."}, "notes": ["Charges from +2 to −2 were calculated, in a supercell of 80 atoms whose images lie 9.9 Å apart. There, at one mean-value k-point, away from Γ, VASP relaxed 17 defect structures with PBEsol, and then, with r²SCAN, the best at each charge that the defect held. A relaxation stops, often at its first step in the second functional, once it is predicted to gain under 4 meV more in the first or 8 meV in the second, and that gain is counted. One that runs out of steps may have up to 50 meV left. The size correction (after Kumagai and Oba) uses a static permittivity of 11.9 to 18.6 by axis.", "Each charge's spin was chosen in PBEsol, at a k-point that splits degenerate levels, so a higher one may be the true one. Only its likeliest places were calculated, so a lower one may have been missed. Only the nearest neighbours are listed, so longer bonds may be left out.", "The remaining notes are on the crystal's structure and ground state.", "The gap in r²SCAN is typically 20 to 30% too narrow, by our tests."], "caution": "Some of these results are doubtful; see the notes after them.", "structure": {"cell": {"a": 4.966, "c": 13.852}, "sites": [["Zn", "6c", 0, 0, 0.1326], ["Ge", "6c", 0, 0, 0.3437], ["O", "18f", 0.015, 0.3765, 0.9237]], "relaxed_in": "r²SCAN", "starting_structure": "a calculated one from the Materials Project"}, "values": {"stable_charges": null, "transition_levels": null, "formation_energy_with_fermi_level_at_valence_band_top_eV": null, "formation_energy_with_fermi_level_in_mid_gap_eV": null}, "ground_state": {"method": "r²SCAN", "program": "our DFT code", "energy_above_hull_meV_per_atom": 16, "magnetic_order": "none"}, "notes_on_the_results": {"notes": ["The band edges are HSE06's, by our DFT code, 4.4 eV apart. Aligned by the mean electrostatic potential, HSE06's valence-band top lies 0.91 eV below r²SCAN's, and its conduction-band bottom 0.33 eV above r²SCAN's, whose gap is 3.18 eV with the supercell's settings. Unless it is said below, a deep level stays put while those edges move, so its depth changes by that edge's shift.", "The defect's levels aren't settled, since at a charge of −2 a run didn't finish or didn't settle.", "The study goes on without counting those runs of the defect, so none of the numbers below is settled. As the Fermi level rises through the gap, the defect's charge goes from +2 to +1, then 0, then −2. (+2/+1) lies 0.55 eV above the valence-band top and 3.87 eV below the conduction-band bottom. (+1/0) lies 1.62 eV above the valence-band top and 2.80 eV below the conduction-band bottom. (0/−2) lies 3.79 eV above the valence-band top and 0.63 eV below the conduction-band bottom. It takes more than one electron at once (negative U), and there the charge −1 lies 0.16 eV higher.", "At a charge of −2, it has 2 Ge at 1.86 to 1.99 Å, 2 Zn at 2.00 Å and 1 O at 2.25 Å, and one O atom has moved 1.0 Å away from it. At a charge of 0, it has 1 O at 1.46 Å, and one O atom has moved 0.7 Å away from it. At a charge of +1, with one unpaired electron and 67% of the atoms' spin on two O, it has 1 O at 1.35 Å. At a charge of +2, it has 1 O at 1.34 Å.", "Formation energy, not settled: 3.97 eV with the Fermi level in mid-gap (1.81 eV at the valence-band top and 2.72 eV at the conduction-band bottom), under the conditions of growth that favour the defect most, with a chemical potential, counted from the element at 0 K, of −1.10 eV for O, in equilibrium with O₂ gas at 1000 K and 1 bar. Under the conditions that favour it least, it costs 1.63 eV more. These energies put the crystal 16 meV per atom above its competing phases of other formulas, which is within the functional's error, so it is taken as level with them, which narrows the chemical potentials' range or fixes them.", "At a charge of +1 the defect can capture an electron from the conduction-band bottom, which frees 2.80 eV. Its luminescence isn't settled, since its levels aren't, so these numbers are only for information. The atoms then move, by 3.9 amu^½ Å in mass-weighted distance, and give 1.16 eV to phonons, so the emission peaks at 1.64 eV. Of that relaxation, 0.38 eV is the correction for the cell's size, mostly for the ions' polarisation beyond it. The motion and its forces are only those within the cell. By the forces that set off that motion, the phonons' mean energy is 77 meV, and so the Huang–Rhys factor is 15. That makes the band 0.70 eV wide at half its height in the cold, and 0.74 eV at 300 K. The two states' parabolas cross 0.58 eV up, which is the classical barrier to capture without light. Any error in HSE06's gap passes into these energies.", "At a charge of −2 at least one starting structure didn't settle, or rearranged the whole cell, and is left out.", "The remaining notes are on the crystal's structure and ground state.", "Learned potentials relaxed some other structures of this formula and put them higher, and DFT didn't calculate them, so one may still be lower."]}, "run_times": {"this_property": ["Our DFT code, r²SCAN single point (10 atoms, 98 k-points): 5 s on 4 vCPUs (Intel Xeon 6975P-C).", "Our DFT code, HSE06 single point with band energies (10 atoms, 4×4×4 k-mesh, bands at 1 k-point): 23 s on 16 vCPUs (AMD EPYC).", "Our DFT code, r²SCAN single point with band energies (10 atoms, 6×6×6 k-mesh, bands at 4 k-points): 7 s on 4 vCPUs (Intel Xeon Platinum 8175M).", "Our DFT code, r²SCAN DFPT Γ-point phonons, permittivity and Born charges with their ground state (10 atoms, 98 k-points, further k-points of its own for the field's response): 24 s on 4 vCPUs (AMD EPYC).", "pydefect, finite-size charge corrections, 15 runs: 2 to 3 s each on 4 vCPUs (AMD EPYC), summing to 44 s.", "Its runs, timed or not, include those on the perfect crystal, and any on an element, but not those behind its hull of competing phases."]}}